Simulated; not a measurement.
{"formula": "Tl2H2Se", "space_group": "C2/m", "property": "Bader charges", "method": {"name": "r²SCAN+rVV10, with Bader's analysis of the density", "program": "our DFT code", "known_error": "In our tests on over 100 crystals, our DFT code's and VASP's mean charges of an element differed by 0.01 e in the median, and by about 0.3 e at most, in perchlorates, where our DFT code's match a calculation with all the electrons."}, "notes": ["A Bader charge is not an oxidation state: in a salt it's usually smaller, and in an alloy it also counts how the atoms share the space.", "Our own script averages the atoms' charges, and gives any maximum of the density on a bond between two like atoms of a non-metal or metalloid to those atoms.", "The values leave out spin–orbit coupling.", "The remaining notes are on the crystal's structure and ground state.", "Without spin–orbit coupling, a narrow gap in r²SCAN+rVV10 of a compound of Sb, Te, Hg or Tl can be too wide as well as too narrow.", "With spin–orbit coupling a gap in r²SCAN+rVV10 is usually too narrow, so it needn't be nearer the real one than the gap without."], "structure": {"cell": {"a": 7.239, "b": 4.181, "c": 9.579, "beta": 102.77}, "sites": [["Tl", "4i", 0.2768, 0, 0.8092], ["H", "4i", 0.4714, 0, 0.528], ["Se", "2a", 0, 0, 0]], "relaxed_in": "r²SCAN+rVV10", "starting_structure": "a calculated one from the Alexandria database"}, "values": {"mean_charges_e": {"Tl": 0.47, "H": -0.02, "Se": -0.9}, "mean_basin_volumes_Å3": {"Tl": 38.7, "H": 10.5, "Se": 31.4}}, "ground_state": {"method": "r²SCAN+rVV10", "program": "our DFT code", "energy_above_hull_meV_per_atom": 65, "magnetic_order": "none"}, "notes_on_the_results": {"notes": ["The basins leave out 8% of the cell, where the density is under 0.001 electrons per bohr³."]}, "run_times": {"this_property": ["Our DFT code, r²SCAN+rVV10 single point with Bader charges (5 atoms, 300 k-points): 22 s on 4 vCPUs (Intel Xeon)."]}}